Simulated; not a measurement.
{"formula": "C6H10N8O5", "space_group": "P-1", "property": "spin–orbit splittings at the band edges", "method": {"name": "r²SCAN with spin–orbit coupling", "program": "dft", "known_error": "In our tests on 11 semiconductors with no atom heavier than tellurium, r²SCAN's split-off energies were typically 5% under the measured ones (in Carrier and Wei, arXiv:cond-mat/0403409), while its gaps are usually too narrow, and its spin splittings have had only one test against measurement (Sakano et al., arXiv:1205.3005)."}, "notes": ["The bands, and so the gap, were made self-consistent with spin–orbit coupling, with no atom moved.", "The crystal has an inversion, which with time reversal keeps every level twofold, so no band's spins are split.", "Coordinates of k are in the reciprocal axes of the conventional cell.", "The remaining notes are on the crystal's structure and ground state.", "In a crystal of molecules, the gap in r²SCAN+rVV10 was typically 35 to 45% narrower than by G₀W₀ in our tests."], "values": {"r²SCAN_gap_without_the_coupling_eV": 3.55, "r²SCAN_gap_with_the_coupling_eV": 3.55, "valence_top_at": "near k = (0.46, −0.46, 0.04)", "conduction_bottom_at": "zone-boundary point k = (0, 0.5, 0)", "valence_spin_splitting_meV": 0, "valence_spin_splitting_coefficient_α_eV_Å": 0, "conduction_spin_splitting_meV": 0, "conduction_spin_splitting_coefficient_α_eV_Å": 0}, "structure": {"cell": {"a": 6.339, "b": 6.928, "c": 11.987, "alpha": 94.15, "beta": 105.53, "gamma": 99.66}, "sites": [["C", "2i", 0.2276, 0.0813, 0.1642], ["C", "2i", 0.2393, 0.6671, 0.4973], ["C", "2i", 0.2438, 0.5145, 0.404], ["C", "2i", 0.2437, 0.7977, 0.6693], ["C", "2i", 0.2478, 0.2904, 0.0386], ["C", "2i", 0.2524, 0.4831, 0.9918], ["H", "2i", 0.2096, 0.8545, 0.265], ["H", "2i", 0.2181, 0.0913, 0.3311], ["H", "2i", 0.2171, 0.3874, 0.2085], ["H", "2i", 0.2328, 0.0777, 0.6134], ["H", "2i", 0.2498, 0.9608, 0.8189], ["H", "2i", 0.2554, 0.8422, 0.0495], ["H", "2i", 0.257, 0.7081, 0.8289], ["H", "2i", 0.2738, 0.4953, 0.6423], ["H", "2i", 0.3159, 0.3424, 0.7892], ["H", "2i", 0.5015, 0.3308, 0.725], ["O", "2i", 0.233, 0.5721, 0.3047], ["O", "2i", 0.2447, 0.6223, 0.0623], ["O", "2i", 0.2545, 0.3456, 0.431], ["O", "2i", 0.2648, 0.4912, 0.8896], ["O", "2i", 0.3406, 0.2996, 0.7139], ["N", "2i", 0.2108, 0.0005, 0.2589], ["N", "2i", 0.2227, 0.8498, 0.485], ["N", "2i", 0.2244, 0.9298, 0.5923], ["N", "2i", 0.2252, 0.2716, 0.1479], ["N", "2i", 0.2498, 0.9933, 0.0656], ["N", "2i", 0.2524, 0.6283, 0.6093], ["N", "2i", 0.2523, 0.826, 0.7807], ["N", "2i", 0.2625, 0.1233, 0.9864]], "relaxed_in": "r²SCAN+rVV10", "starting_structure": "a measured one from the Crystallography Open Database"}, "ground_state": {"method": "r²SCAN+rVV10", "program": "dft", "energy_above_hull_meV_per_atom": 115, "magnetic_order": "none"}, "notes_on_the_results": {"notes": ["Without the coupling, neither edge is a threefold level that lies clear of the other bands, so no split-off energy is given."]}, "run_times": {"this_property": ["r²SCAN single point, 2 runs (58 atoms): 10 s (90 k-points) and 13 s (24 k-points) on 16 vCPUs.", "r²SCAN single point with band energies, 2 runs (58 atoms, 24 k-points): 23 s (bands at 67 k-points) and 34 s (bands at 104 k-points) on 16 vCPUs (Intel Xeon).", "r²SCAN+SOC single point with band energies (58 atoms, 24 k-points, with a search for the band edges over many further k-points): 17 s on 16 vCPUs (AMD EPYC).", "Together these used 26 vCPU-minutes."]}}